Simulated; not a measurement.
{"subject": "2H-MoSe₂ with Cl on 2.08% of the Se sites (6.7×10²⁰ cm⁻³)", "series": ["Dopants on 2.08% of the Se sites of 2H-MoSe₂ (6.7×10²⁰ cm⁻³)", "Cl on Se in 2H-MoSe₂"], "host": {"name": "2H-MoSe₂", "space_group": "P6_3/mmc", "conventional_vectors_ang": {"a": [3.305, 0.0, 0.0], "b": [-1.653, 2.863, 0.0], "c": [0.0, 0.0, 13.093]}, "about": "Its lattice was relaxed beforehand in our DFT code, with r²SCAN+rVV10. It's the bulk layered crystal, and not a monolayer. Where the cell has several layers, only one holds a dopant.", "conduction_edge_at": "0.54 of the way from Γ to K", "valence_edge_at": "Γ"}, "cell": {"about": "One neutral dopant in a periodic cell with the undoped lattice, so the dopants form an ordered array, all of them substitutional, with no pairs, clusters or compensating defects. It doesn't show whether so much can be dissolved, or how much of it would be active in a real sample. In particular, one neutral dopant can't form a negative DX centre by taking another's electron.", "formula": "Mo24Se47Cl", "nearest_dopants_apart_ang": 11.4, "vectors_ang": [[9.916, -5.725, 0.0], [0.0, -11.45, 0.0], [0.0, 0.0, -13.093]]}, "structure": {"method": "r²SCAN+rVV10 in VASP 6.6.1 (our patched build), on a k-mesh of 3×3×3, through Γ, with our own optimiser. PBEsol first relaxed 6 starts with no symmetry in a cell of 72 atoms: the dopant on its site, with its neighbours moved out or in, with a bond broken in either of two ways, and shaken. r²SCAN+rVV10 then relaxed the lowest few there, each with the symmetry that it nearly had, and the best once more with no symmetry and a bond stretched. A form with less symmetry is taken only if it's lower by about 0.03 eV. In r²SCAN+rVV10, a dopant whose valence differs from the replaced atom's began with a moment, and unless one is given lost it, or was lower without it. A hybrid's own relaxation, which wasn't run, might trap a carrier that this leaves free.", "site": "Se site, beside 3 Mo", "point_group": "3m", "keeps_the_site's_symmetry": true, "dopant's_move_ang": 0.06, "bonds_ang": ["Mo 2.506", "Mo 2.506", "Mo 2.506"], "the_replaced_atom's_bonds_ang": ["Mo 2.530", "Mo 2.530", "Mo 2.530"], "atoms_near_the_dopant_ang": ["Cl 0.000 0.000 0.000", "Mo 1.669 -0.963 1.601", "Mo -1.669 -0.964 1.601", "Mo 0.000 1.927 1.601", "Se 0.000 0.000 3.253", "Se 1.655 -2.860 -0.070", "Se 1.649 2.863 -0.070", "Se 3.304 -0.004 -0.070", "Se -3.304 -0.004 -0.070", "Se -1.655 -2.859 -0.070", "Se -1.649 2.863 -0.070", "Se 1.650 -0.953 -3.283", "Se -1.650 -0.953 -3.283", "Se 0.000 1.905 -3.283", "Mo 3.289 1.899 1.597", "Mo -3.289 1.899 1.597", "Mo 0.000 -3.798 1.597"], "other_forms": [{"energy_over_it_eV": -0.02, "site": "Se site, beside 3 Mo", "point_group": "m", "keeps_the_site's_symmetry": false, "dopant's_move_ang": 0.09, "bonds_ang": ["Mo 2.498", "Mo 2.498", "Mo 2.701"]}], "notes": ["Another site or form lies close, and the other methods might prefer it."]}, "lattice_strain": {"method": "r²SCAN+rVV10 in VASP 6.6.1 (our patched build): the doped cell's stress, less the undoped cell's and corrected for the plane waves' cutoff and the forces left on its atoms, over the host's stiffness. This is the strain that would free the cell, to first order, averaged over the dopant's orientations. It includes the free carriers' own effect. The bands below are at the undoped lattice, and the gap's further change is the undoped host's under this strain, in r²SCAN+rVV10.", "known_error": "Against measured lattices, for 17 dopants in Si, Ge, diamond, GaAs, GaSb and two oxides, the median error in the strain over the dopants' density was 0.25 Å³, or 9%, with every sign right, which passed our check. In those oxides, Nb's in SrTiO₃ was 1% too large, and Sn's in In₂O₃ 37% too small. It has no layered host. ", "mean_linear_strain_percent": -0.107, "by_axis_percent": {"across c": -0.076, "along c": -0.168}, "linear_strain_over_the_dopants'_density_ang3": -1.59, "gap's_further_change_eV": -0.007}, "bands": {"method": "Each method is a self-consistent run in VASP 6.6.1 (our patched build) on the structure above, with a Gaussian smearing of 0.08 eV and no spin–orbit coupling. Our own script unfolds its orbitals by projecting them on the host's Bloch states. A doped cell's band edge is where most of the weight of the host's edge state has gone, so the dopant's own states may lie in the gap beyond it. Where the dopant splits degenerate states, an edge or valley is the mean of those that fold onto one k-point of the cell. Changes are from the same cell with no dopant, and an edge's own shift is against the mean potential at the cores of the host's atoms beyond the dopant's neighbours. A share on an atom is that of the weight within all the atoms' spheres. Carriers count as free where over half of their orbital (or 35%, if that gives a whole number of them) lies on the host's few states nearest the edge, or nearly all on its nearest dozen, and the edge itself holds some. Two filled orbitals that share one such state evenly count as one. The plane waves reach 330 eV, with the PAW files Cl_GW, Mo_sv and Se_GW. The undoped host's Fermi surface for that many carriers comes from fine k-meshes of its primitive cell, in the same method, at 0 K, and gives the rigid bands' values. The unfolded band's shift and slope at one pair of k-points then give the values with the dopant, and those with the same carriers in a uniform background in its place. Those points lie away from the array's Bragg planes, on HSE06's surface for the nearest of 0.5, 1, 2 or 3 carriers in the cell. An ordered array also slows an orbital just by mixing in the host's states that it folds nearby, as a random alloy wouldn't. So the slope is divided by that which the same mixture of up to 14 of the nearest would have in the rigid bands. The Fermi level and the edges keep the array's repulsion between those states, except among nearly level ones, whose mean is taken. The optical mass is ne²/ε₀ωp², with ωp unscreened, so a measured plasma edge lies lower by about √ε∞. It has no enhancement by phonons. None of these functionals has the carriers' dynamical screening, which narrows a real doped crystal's gap, and only the hybrid has part of their exchange. Levels are from the doped cell's valence edge, and their ranges are over the k-points that were run. The dopant's own are the states with over a quarter of their weight on it, within the energies that were looked at. For these levels, an edge that isn't well defined is taken as the undoped cell's, aligned by the potential at the cores, or, in a cell with no free carriers or partly filled band, as its lowest empty level, if that is higher.", "known_error": "The masses missed our check against measured plasma energies: for 10 pairs of host and dopant, HSE06's median error was 32%, and the meta-GGAs' 19 to 34%. In HSE06, Mo in In₂O₃ got no mass, and counts as a miss. P in Ge was within 1%, Sn in In₂O₃ about 10% too light, C in GaAs 45% too heavy, and Nb in SrTiO₃ 65% too light. Two labs' masses for Al in ZnO themselves differ by a factor of 1.8. The rise of the absorption edge, or of the Fermi level over the valence edge, missed our check: for 10 donors in oxides and GaN, HSE06's was always above the measured one, by a median of 0.24 eV, or 82%, and the meta-GGAs' by 0.23 to 0.29 eV. It had the right order in 39 of the 41 pairs of one lab's samples that differ by over 0.05 eV. The gap's narrowing by carriers missed our check: for Si in β-Ga₂O₃ and Zn in GaAs, HSE06 gave only about 12% of that inferred from measurements, and the meta-GGAs about 5%. Which of a dopant's carriers are bound, and its own levels, weren't checked against measurements, and one dopant in a cell can't be a mixture of charge states. Mo on 6.25% of In₂O₃'s In sites has no free electrons here in HSE06, though measured Mo-doped films have 2 to 5×10²⁰ cm⁻³. In our tests on F in ZnO and Al in Si, a cutoff of 620 eV with finer grids moved the meta-GGAs' change of gap, Fermi level and mass by at most 1%. For Al in 54 atoms of Si, a finer k-mesh moved HSE06's by 3%, 1% and under 1%. The array's shape matters. For 147 dopants in two shapes of cell, scaled to one concentration, r²SCAN's change of gap differed by a median of 0.012 eV (28% of it), and for one in ten by over 0.04 eV, or more than its own size. Between two shapes of cell, for 120 donors and acceptors in r²SCAN, the dopant's effect on the Fermi level differed by a median of 0.006 eV (2% of its depth), and for one in ten by over 0.04 eV (9%). Its effect on the mass differed by under 4% of the mass for nine in ten. ", "r²SCAN, a meta-GGA": {"k_mesh": "5×5×5, through Γ", "spin": "It was started with a moment, and the array's moments are all parallel. An edge's level is the two spins' mean.", "outcome": "Each dopant gives 1 free electron to the host's conduction band, or 6.7×10²⁰ cm⁻³.", "moment_bohr_magnetons": {"cell": 0.61, "in_the_dopant's_sphere": 0.02, "in_its_neighbours'": 0.5}, "undoped_gap_eV": 0.998, "conduction_edge": {"note": "It isn't well defined, since the dopant spreads its weight over levels that lie well apart.", "split_in_the_majority_spin_between": [{"shift_eV": -0.151, "weight_percent": 33}, {"shift_eV": -0.048, "weight_percent": 12}, {"shift_eV": -0.001, "weight_percent": 49}]}, "valence_edge": {"shift_eV": -0.022, "weight_kept_percent": 99, "on_the_dopant_percent": 0.2, "minority_spin_over_majority_eV": 0.021}, "next_valleys": [{"band": "conduction", "at": "0.25 of the way from K to H", "from_the_edge_when_undoped_eV": 0.179, "change_eV": null}, {"band": "valence", "at": "K", "from_the_edge_when_undoped_eV": 0.323, "change_eV": -0.005}], "free_electrons": {"undoped_in_a_uniform_background": {"gap_change_eV": -0.002, "fermi_level_above_the_conduction_edge_eV": 0.133, "optical_mass_in_electron_masses": 0.67, "unscreened_plasma_energy_eV": 1.18}, "undoped_with_rigid_bands": {"fermi_level_above_the_conduction_edge_eV": 0.132, "optical_mass_in_electron_masses": 0.674, "optical_mass_by_axis": {"across c": 0.712, "along c": 0.608}, "unscreened_plasma_energy_eV": 1.17, "states_at_the_fermi_level_per_eV_cm3": 8.1e+21}, "rigid_bands'_change_with_spin_orbit_coupling": {"fermi_level's_depth_eV": -0.001, "optical_mass_percent": 0}}, "notes": ["We couldn't follow the unfolded band at the sampled k-points, where the dopant mixes strongly with it or another band crosses it, so it's given no Fermi level or mass."]}, "TASK, a meta-GGA made for band gaps": {"k_mesh": "5×5×5, through Γ", "spin": "It was started with a moment, and the array's moments are all parallel. An edge's level is the two spins' mean.", "outcome": "The dopant mixes so strongly with the host's conduction band that its electrons are neither clearly free nor clearly bound, so they are given no number, Fermi level or mass.", "moment_bohr_magnetons": {"cell": 0.97, "in_the_dopant's_sphere": 0.03, "in_its_neighbours'": 0.98}, "undoped_gap_eV": 1.223, "conduction_edge": {"note": "It isn't well defined, since the dopant spreads its weight over levels that lie well apart.", "split_in_the_majority_spin_between": [{"shift_eV": -0.244, "weight_percent": 17}, {"shift_eV": -0.058, "weight_percent": 25}, {"shift_eV": -0.006, "weight_percent": 53}]}, "valence_edge": {"shift_eV": -0.02, "weight_kept_percent": 99, "on_the_dopant_percent": 0.2, "minority_spin_over_majority_eV": 0.037}, "next_valleys": [{"band": "conduction", "at": "0.25 of the way from K to H", "from_the_edge_when_undoped_eV": 0.032, "change_eV": null}, {"band": "valence", "at": "K", "from_the_edge_when_undoped_eV": 0.33, "change_eV": -0.005}], "impurity_bands_in_the_gap": [{"spin": "majority", "mean_eV": 1.17, "range_eV": [0.98, 1.26], "filled_percent": 48, "on_the_dopant_percent": 6, "on_its_neighbours_percent": 59, "can_hold_electrons": 2}], "energies_looked_at_eV": [-1.2, 2.1]}, "LAK, a meta-GGA made for gaps and bonding": {"k_mesh": "5×5×5, through Γ", "spin": "It was started with a moment, and the array's moments are all parallel. An edge's level is the two spins' mean.", "outcome": "The dopant mixes so strongly with the host's conduction band that its electrons are neither clearly free nor clearly bound, so they are given no number, Fermi level or mass.", "moment_bohr_magnetons": {"cell": 0.94, "in_the_dopant's_sphere": 0.03, "in_its_neighbours'": 0.98}, "undoped_gap_eV": 1.062, "conduction_edge": {"note": "It isn't well defined, since the dopant spreads its weight over levels that lie well apart.", "split_in_the_majority_spin_between": [{"shift_eV": -0.216, "weight_percent": 24}, {"shift_eV": -0.052, "weight_percent": 17}, {"shift_eV": -0.006, "weight_percent": 46}]}, "valence_edge": {"shift_eV": -0.023, "weight_kept_percent": 99, "on_the_dopant_percent": 0.2, "minority_spin_over_majority_eV": 0.04}, "next_valleys": [{"band": "conduction", "at": "0.25 of the way from K to H", "from_the_edge_when_undoped_eV": 0.172, "change_eV": null}, {"band": "valence", "at": "K", "from_the_edge_when_undoped_eV": 0.315, "change_eV": -0.006}], "impurity_bands_in_the_gap": [{"spin": "majority", "mean_eV": 1.03, "range_eV": [0.86, 1.11], "filled_percent": 53, "on_the_dopant_percent": 5, "on_its_neighbours_percent": 60, "can_hold_electrons": 1}], "energies_looked_at_eV": [-1.2, 2.0]}}, "run_times": ["PBEsol relaxation of a doped cell in VASP, 6 runs (72 atoms): 499 to 1,674 s each on 8 vCPUs (AMD EPYC, Intel Xeon).", "r²SCAN+rVV10 relaxation of a doped cell in VASP, 4 runs (72 atoms): 1,393 to 3,371 s each on 32 vCPUs (AMD EPYC, Intel Xeon).", "r²SCAN bands of the doped cell in VASP, 2 runs (72 atoms): 4,742 to 5,650 s each on 32 vCPUs (AMD EPYC, Intel Xeon).", "r²SCAN+rVV10 stress of the doped cell in VASP (72 atoms): 7,699 s on 32 vCPUs (Intel Xeon).", "r²SCAN+rVV10 stress of the undoped cell in VASP (72 atoms): 1,333 s on 32 vCPUs (AMD EPYC).", "r²SCAN bands of the undoped cell in VASP (72 atoms): 1,188 s on 32 vCPUs (AMD EPYC).", "r²SCAN bands of the undoped cell with carriers in a uniform background in VASP (72 atoms): 1,069 s on 32 vCPUs (AMD EPYC).", "TASK bands of the doped cell in VASP (72 atoms): 2,686 s on 32 vCPUs (Intel Xeon).", "TASK bands of the undoped cell in VASP (72 atoms): 1,243 s on 32 vCPUs (AMD EPYC).", "LAK bands of the doped cell in VASP (72 atoms): 3,212 s on 32 vCPUs (AMD EPYC).", "LAK bands of the undoped cell in VASP (72 atoms): 1,325 s on 32 vCPUs (AMD EPYC).", "LAK bands of the undoped cell with carriers in a uniform background in VASP (72 atoms): 1,342 s on 32 vCPUs (AMD EPYC).", "HSE06 bands of the doped cell in VASP (72 atoms): 13,015 s on 32 vCPUs (AMD EPYC).", "HSE06 bands of the undoped cell in VASP (72 atoms): 5,529 s on 32 vCPUs (AMD EPYC).", "HSE06 bands of the undoped cell with carriers in a uniform background in VASP (72 atoms): 6,894 s on 32 vCPUs (AMD EPYC)."]}